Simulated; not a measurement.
{"formula": "GeSi", "space_group": "F-43m", "property": "a dopant's or impurity's charge states, levels and formation energy", "of": {"defect": "Pb on Ge's site"}, "series": ["Guests on Ge's site in GeSi (F-43m)", "Pb on Ge's site in different crystals"], "results": {"r²SCAN": {"method": {"name": "r²SCAN supercell at one k-point, searched from several starting structures in PBEsol, corrected for its size, and set against HSE06's band edges, with the energies of the states that are stable or nearly so from a larger supercell of 128 atoms at four k-points", "program": "VASP 6.6.1 for the supercells and the alignment of the band edges, and our DFT code for the host's permittivities, gap in HSE06 and competing phases, with our own scripts for the search, the relaxations and the size correction", "known_error": "As it's run here, against 16 measured levels of s and p elements on a site (12 in Si or Ge), this method was 0.09 eV off on average, or 7% of the gap (34% at worst), where guessing mid-gap is 31% off. That passed our mark. It gave no value for 2 more. The tests of the method as it's run here weren't blind: the calculation, and our rules for which values count, were refined after results on those cases had been seen, though nothing was fitted to them. Formation energies were checked only for 8 interstitial 3d metals in Si, and were 0.43 eV (16%) from measured ones on average, and mostly too low.", "formation_energies": "They are VASP's, all raised by 0.02 eV, which is our DFT code's difference from it on single points at a charge of 0, each with its own elements. That is because VASP's PAW files here are lighter."}, "values": {"host_band_gap_in_HSE06_eV": 1.09, "stable_charges": [0], "transition_levels": [], "formation_energy_with_fermi_level_at_valence_band_top_eV": {"0": 1.28}, "formation_energy_with_fermi_level_in_mid_gap_eV": 1.28, "growth_for_these_energies": {"favours_the_defect": "most", "chemical_potentials_from_elements_at_0_K_eV": {"Pb": 0.0, "Ge": 0.0}, "in_equilibrium_with": ["the phases into which the crystal would decompose, in its place", "elemental Ge", "elemental Pb"]}}, "bader_charges": {"method": "Bader's partition of r²SCAN's density in our DFT code, on VASP's structures and spins, in units of e. They are usually much smaller than formal charges.", "by_the_cell's_charge": {"0": {"guest": -0.13, "atom_that_it_replaces": -0.34, "nearest_neighbours": [{"element": "Si", "count": 4, "mean_charge": 0.29, "in_the_perfect_crystal": 0.34}]}}}, "second_code": {"method": "Our DFT code repeated the stable states in r²SCAN as single points on VASP's structures and spins, with its own PAW files and its own energies of the elements. It then searched each for a lower electronic state, with the spin free and the atoms held. The structures, the band edges, any change in a larger supercell and any hydrogen-like estimate are taken from the first calculation, so those aren't checked.", "formation_energy_from_the_elements_in_mid_gap": {"VASP_eV": 1.26, "dft_eV": 1.28, "difference_as_percent": 1.5}, "search_by_charge": {"0": "It found no state more than 0.05 eV lower."}}}, "HSE06": {"method": {"name": "HSE06 supercell at one k-point, with the atoms relaxed from where r²SCAN left them after a search in PBEsol, and corrected for its size, with r²SCAN's changes of energy in a larger supercell of 128 atoms at four k-points", "program": "Our DFT code, after the semilocal runs in VASP 6.6.1, with our own scripts for the search, the relaxations and the size correction", "known_error": "As it's run here, against 18 measured levels of s and p elements on a site (13 in Si or Ge), this method was 0.08 eV off on average, or 9% of the gap (36% at worst), and mostly too high, where guessing mid-gap is 32% off. That passed our mark. The tests of the method as it's run here weren't blind: the calculation, and our rules for which values count, were refined after results on those cases had been seen, though nothing was fitted to them."}, "values": {"host_band_gap_eV": 1.09, "stable_charges": [0], "transition_levels": []}}, "DD-RSH-CAM": {"method": {"name": "DD-RSH-CAM supercell at one k-point, with the atoms relaxed from where r²SCAN left them after a search in PBEsol, and corrected for its size, with r²SCAN's changes of energy in a larger supercell of 128 atoms at four k-points", "program": "Our DFT code, after the semilocal runs in VASP 6.6.1, with our own scripts for the search, the relaxations and the size correction", "known_error": "As it's run here, against 16 measured levels of s and p elements on a site (13 in Si or Ge), this method was 0.10 eV off on average, or 10% of the gap (42% at worst), and mostly too high, where guessing mid-gap is 31% off. That passed our mark. It gave no value for 2 more. The tests of the method as it's run here weren't blind: the calculation, and our rules for which values count, were refined after results on those cases had been seen, though nothing was fitted to them."}, "values": {"host_band_gap_eV": 1.01, "stable_charges": [0], "transition_levels": []}}}, "agreement": "The functionals r²SCAN, HSE06 and DD-RSH-CAM agree that this defect stays neutral, with no donor or acceptor level. These results aren't independent: the hybrids start from r²SCAN's structures and spins, or from each other's, and try no other charge, and r²SCAN takes HSE06's band edges.", "formation_energy_from_the_elements_in_mid_gap": {"about": "The guest comes from its element at 0 K, and any atom that it replaces returns to its own, so no compound limits their chemical potentials. The Fermi level is in the middle of HSE06's gap, and each method has its own lowest charge there. The elements have r²SCAN's structures and magnetic orders in each method, but for weak moments and moves worth under 0.05 eV, and any change that r²SCAN found in a larger supercell is added in each. Unless it's noted otherwise, the r²SCAN and rev-vdW-DF2 values are VASP's, shifted by our DFT code's difference from it on single points in r²SCAN. The HSE06 value comes from the same code and supercells as its levels, with no dispersion forces. The rev-vdW-DF2 value comes from single points in VASP on r²SCAN's structures and spins, at each charge within 0.5 eV of the lowest in r²SCAN. HSE06's and rev-vdW-DF2's formation energies haven't been checked against measurements.", "r²SCAN": {"program": "VASP, shifted towards our DFT code", "charge": 0, "energy_eV": 1.28}, "HSE06": {"program": "our DFT code", "charge": 0, "energy_eV": 1.31, "by_charge_with_fermi_level_at_valence_band_top_eV": {"0": 1.31}}, "rev-vdW-DF2": {"program": "VASP, shifted towards our DFT code", "charge": 0, "energy_eV": 1.51}, "agreement": {"on_the_sign": "they agree", "spread_eV": 0.23, "spread_as_percent_of_the_mean_size": 17}}, "explaining_quantities": {"about": "These are for the first supercell, and the charges that came out stable, except those whose energy is only an estimate. Each functional relaxes from the last one's structure, and stops once it's predicted to gain under 8 meV more (16 in r²SCAN, after its first step), so distances may be a few hundredths of an Å off its own minimum, or still the last one's. One k-point can split bonds that should be equal, by as much as 6% for a soft centre in a narrow gap, and so a splitting of that size doesn't show a real distortion. A guest's move off its site may be false too. Orbitals are Kohn–Sham ones at the supercell's one k-point, which misses the band edges, and count from that functional's own valence-band top with no correction for the cell's charge, so they aren't transition levels. The nearest atoms needn't all be bonded.", "host_band_edges_on_r²SCAN's_structure_with_the_mean_potentials_aligned": {"r²SCAN": {"valence_band_top_eV": 0.0, "conduction_band_bottom_eV": 0.78}, "HSE06": {"valence_band_top_eV": -0.21, "conduction_band_bottom_eV": 0.89}}, "host_static_permittivity_in_r²SCAN_principal_values": [13.0, 13.0, 13.0], "r²SCAN": {"moments_and_shares": "within VASP's atomic spheres", "nearest_atoms_of_the_replaced_atom_Å": {"Si": [2.4, 2.4, 2.41, 2.4]}, "by_charge": {"0": {"no_atom_moved_in_this_functional": true, "nearest_atoms_Å": {"Si": [2.57, 2.57, 2.57, 2.58]}, "guest_off_its_site_Å": 0.04, "largest_move_of_a_host_atom_Å": 0.2, "the_cell's_moment_μB": 0, "highest_filled_orbital": {"eV": -0.11, "percent_on_the_guest": 6}, "lowest_empty_orbital": {"eV": 1.19, "percent_on_the_guest": 2}}}}, "HSE06": {"moments_and_shares": "Hirshfeld's and Voronoi's, in our DFT code", "nearest_atoms_of_the_replaced_atom_Å": {"Si": [2.4, 2.4, 2.41, 2.4]}, "by_charge": {"0": {"nearest_atoms_Å": {"Si": [2.54, 2.54, 2.55, 2.55]}, "guest_off_its_site_Å": 0.03, "largest_move_of_a_host_atom_Å": 0.17, "the_cell's_moment_μB": 0, "highest_filled_orbital": {"eV": -0.21, "percent_on_the_guest": 4}, "lowest_empty_orbital": {"eV": 1.53, "percent_on_the_guest": 1}}}}, "DD-RSH-CAM": {"moments_and_shares": "Hirshfeld's and Voronoi's, in our DFT code", "nearest_atoms_of_the_replaced_atom_Å": {"Si": [2.4, 2.4, 2.41, 2.4]}, "by_charge": {"0": {"nearest_atoms_Å": {"Si": [2.55, 2.55, 2.56, 2.56]}, "guest_off_its_site_Å": 0.03, "largest_move_of_a_host_atom_Å": 0.17, "the_cell's_moment_μB": 0, "highest_filled_orbital": {"eV": -0.18, "percent_on_the_guest": 4}, "lowest_empty_orbital": {"eV": 1.43, "percent_on_the_guest": 1}}}}}, "structure": {"host": {"relaxed_in": "r²SCAN", "relaxed_by": "our DFT code", "cell": {"a": 5.547}, "sites": [["Ge", "4a", 0, 0, 0], ["Si", "4c", 0.25, 0.25, 0.25]], "starting_structure": "a calculated one from the Materials Project"}, "defect_in_r²SCAN": {"supercell_vectors_Å": [[-8.32, 0.0, 8.32], [0.0, 8.32, 8.32], [-8.32, 8.32, 0.0]], "the_16_nearest_atoms_from_the_guest_by_charge_Å": {"0": [["Si", 1.47, -1.51, -1.47], ["Si", -1.47, -1.51, 1.48], ["Si", -1.5, 1.46, -1.5], ["Si", 1.5, 1.46, 1.5], ["Ge", -2.8, 2.76, 0.0], ["Ge", 0.0, 2.76, -2.8], ["Ge", 0.01, 2.76, 2.8], ["Ge", 2.8, 2.76, 0.01], ["Ge", -2.79, -0.04, 2.8], ["Ge", -2.79, -0.05, -2.79], ["Ge", 2.8, -0.04, -2.79], ["Ge", 2.8, -0.05, 2.8], ["Ge", -2.78, -2.83, 0.0], ["Ge", 0.0, -2.83, -2.79], ["Ge", 2.79, -2.83, 0.01], ["Ge", 0.01, -2.83, 2.79]]}}}, "notes": {"on all the methods": ["Charges from +2 to −2 were calculated, in a supercell of 54 atoms whose images lie 11.8 Å apart. There, at one mean-value k-point, away from Γ, VASP relaxed 19 defect structures with PBEsol, and then, with r²SCAN, the best at each charge that the defect held. A relaxation stops, often at its first step in the second functional, once it is predicted to gain under 4 meV more in the first or 8 meV in the second (16 after its first step), and that gain is counted. One that runs out of steps may have up to 50 meV left. The size correction (after Kumagai and Oba) uses a static permittivity of 13.0. Of the structures in PBEsol, 4 began from random distortions, at a charge of 0. Where PBEsol left other forms near the best there, the lowest few were relaxed in r²SCAN too. That stage found no clearly lower state that is counted.", "Spin–orbit coupling is left out, and could move a level in the 6p shell of Pb by half an eV or more, though hardly one in its 6s shell.", "An electron that might trap itself beside it wasn't sought.", "Only the nearest neighbours are listed, so longer bonds may be left out.", "Every value leaves out spin–orbit coupling, which in r²SCAN narrows the host's gap by 0.06 eV (7%).", "The host was relaxed with its symmetry kept. On a coarser k-mesh that both codes took, VASP's gap with the supercell's PAW files differs from our DFT code's in HSE06 by +0.009 eV (+0.9%), and in DD-RSH-CAM by +0.058 eV (+5.8%). The conduction-band bottom is set by our DFT code's gap, so depths below it from VASP's cells would change by as much against VASP's own.", "DD-RSH-CAM's share of exact exchange comes from the electronic permittivity in r²SCAN, and wasn't made self-consistent. Fitted to the screening in the random-phase approximation on r²SCAN's bands, its inverse range is 1.22 Å⁻¹.", "The search can still miss a lower structure. In 91 settled defects of a random sample, twelve further random starting structures at each charge that they held lowered the least energy at some Fermi level by over 0.1 eV in 11, in r²SCAN's first supercell. The median of those falls was 0.4 eV (17% of the gap), and the largest 1.9 eV. Counting unstable charges too, 27 of 424 states fell by over 0.1 eV. This record's values include no such further random structures.", "To scale any error here, 0.1 eV is 9.1% of this crystal's gap in HSE06. The tests and other runs of ours that the methods' notes cite mostly used earlier builds of the programs."], "on r²SCAN": ["Aligned by the mean electrostatic potential, HSE06's valence-band top lies 0.21 eV below r²SCAN's, and its conduction-band bottom 0.11 eV above r²SCAN's, whose gap is 0.78 eV with the supercell's settings. Unless it is said below, a deep level stays put while those edges move, so its depth changes by that edge's shift.", "With r²SCAN, VASP also relaxed the states that are stable or nearly so in a larger supercell, of 128 atoms whose images lie 15.7 Å apart, and corrected them likewise. That changed their energies by −0.06 eV at 0. In that cell they and the perfect crystal were last relaxed with four k-points in place of one, which by itself changed their energies by up to 0.01 eV. The results include those changes, while the structures are the first cell's. Any other charge takes the change of the nearest one that was repeated. Counting from the valence-band top, the first cell alone gave no level in the gap.", "The defect is neutral at every Fermi level, with no level in the gap.", "At a charge of 0, it has 4 Si at 2.57 Å, where Ge had 4 Si at 2.40 Å.", "These energies put the crystal 14 meV per atom above its competing phases of other formulas, which is within the functional's error, so it is taken as level with them, which narrows the chemical potentials' range or fixes them.", "The chemical potentials rest on energies at 0 K in r²SCAN, by our DFT code, of the elements, the host and any competing phases, each relaxed within its symmetry and searched for lower magnetic states in small cells. Those phases were picked from lists of known and predicted crystals by earlier calculations and learned potentials' estimates, so one may have been missed. Unmeasured cells that seem to be only the host with a little of the guest weren't counted."], "on HSE06": ["Our DFT code then relaxed the perfect cell and one of the defect's structures in HSE06, on the same lattice. The perfect cell's atoms hardly moved. The valence-band top is the perfect cell's highest level, moved by HSE06's step from its k-point to the true top, and the gap of 1.1 eV is HSE06's by our DFT code.", "At each structure's end our DFT code searched for a lower electronic state, with the net spin free. The atoms were held in that search, so it can miss a state that is lower only once they have moved. For the states that count it found none more than 0.03 eV lower.", "With r²SCAN, VASP also relaxed the states that are stable or nearly so in a larger supercell, of 128 atoms whose images lie 15.7 Å apart, and corrected them likewise. That changed their energies by −0.06 eV at 0. In that cell they and the perfect crystal were last relaxed with four k-points in place of one, which by itself changed their energies by up to 0.01 eV. HSE06 wasn't run in that cell, and its energies at those charges are given the same changes. Any other charge takes the change of the nearest one that was repeated.", "The defect is neutral at every Fermi level, with no level found in the gap. No positive state was found to be stable in the gap. No negative state was found to be stable in the gap.", "Counting from the valence-band top, the study from r²SCAN's energies, in the same gap, has no level in the gap.", "At a charge of 0, it has 4 Si at 2.55 Å, where Ge had 4 Si at 2.40 Å.", "The defect's own relaxation in HSE06 gained 0.01 eV at 0."], "on DD-RSH-CAM": ["Our DFT code then relaxed the perfect cell and one of the defect's structures in DD-RSH-CAM, on the same lattice. The perfect cell's atoms hardly moved. The valence-band top is the perfect cell's highest level, moved by DD-RSH-CAM's step from its k-point to the true top, and the gap of 1.0 eV is DD-RSH-CAM's by our DFT code. DD-RSH-CAM's share of exact exchange falls from 100% at short range to 8% at long range, which is the inverse of the crystal's electronic permittivity, and is half way between at 0.4 Å.", "At each structure's end our DFT code searched for a lower electronic state, with the net spin free. The atoms were held in that search, so it can miss a state that is lower only once they have moved. For the states that count it found none more than 0.03 eV lower.", "With r²SCAN, VASP also relaxed the states that are stable or nearly so in a larger supercell, of 128 atoms whose images lie 15.7 Å apart, and corrected them likewise. That changed their energies by −0.06 eV at 0. In that cell they and the perfect crystal were last relaxed with four k-points in place of one, which by itself changed their energies by up to 0.01 eV. DD-RSH-CAM wasn't run in that cell, and its energies at those charges are given the same changes. Any other charge takes the change of the nearest one that was repeated.", "The defect is neutral at every Fermi level, with no level found in the gap. No positive state was found to be stable in the gap. No negative state was found to be stable in the gap.", "Counting from the valence-band top, the study from r²SCAN's energies, in HSE06's gap of 1.1 eV, has no level in the gap.", "At a charge of 0, it has 4 Si at 2.55 Å, where Ge had 4 Si at 2.40 Å.", "The defect's own relaxation in DD-RSH-CAM gained 0.00 eV at 0."]}, "run_times": ["HSE06 single point, with a search for lower states, in our DFT code (54 atoms): 113 s on 8 vCPUs (AMD EPYC).", "HSE06 relaxation, with a search for lower states, in our DFT code, 2 runs (54 atoms): 66 to 124 s each on 8 vCPUs (AMD EPYC).", "HSE06 band edges of the host in our DFT code (2 atoms): 5 s on 16 vCPUs (AMD EPYC).", "DD-RSH-CAM single point, with a search for lower states, in our DFT code (54 atoms): 104 s on 8 vCPUs (AMD EPYC).", "DD-RSH-CAM relaxation, with a search for lower states, in our DFT code, 2 runs (54 atoms): 64 to 298 s each on 8 vCPUs (AMD EPYC, Intel Xeon).", "DD-RSH-CAM band edges of the host in our DFT code (2 atoms): 7 s on 16 vCPUs (AMD EPYC).", "HSE06 single point of a reference in our DFT code, 2 runs (1 to 2 atoms): 15 to 16 s each on 8 vCPUs (AMD EPYC).", "r²SCAN single point, with a search for lower states, in our DFT code, 2 runs (54 atoms): 34 to 35 s each on 8 vCPUs (AMD EPYC).", "r²SCAN single point of a reference in our DFT code, 2 runs (1 to 2 atoms): 4 to 6 s each on 8 vCPUs (AMD EPYC)."]}